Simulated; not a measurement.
{"formula": "Ag2MgSiTe4", "space_group": "I-42m", "property": "point defect", "of": {"defect": "V on Mg's site"}, "method": {"name": "DD-RSH-CAM supercell at one k-point, with the atoms held where r²SCAN+rVV10 left them after a search in PBEsol, and corrected for its size", "program": "VASP 6.6.1, with our DFT code for the band gap and the permittivities, and pydefect 0.10.1 for the correction", "known_error": "Only four levels of V to Ni in semiconductors were checked, which were 0.5 eV from measured ones on average and up to 1.2."}, "notes": ["Charges from +3 to −3 were calculated, in a supercell of 48 atoms whose images lie 11.7 Å apart. There, at one mean-value k-point, away from Γ, VASP relaxed 40 defect structures with PBEsol, and then, with r²SCAN+rVV10, the best at each charge that the defect held. A relaxation stops, often at its first step in the second functional, once it is predicted to gain under 4 meV more in the first or 8 meV in the second, and that gain is counted. One that runs out of steps may have up to 50 meV left. The size correction (after Kumagai and Oba) uses a static permittivity of 9.8 to 9.9 by axis.", "Where V has a partly filled d or f shell, its levels are less sure, since its structures and spins come from semilocal functionals, and a hybrid too can misplace such a shell.", "Only the nearest neighbours are listed, so longer bonds may be left out.", "The remaining notes are on the crystal's structure and ground state.", "r²SCAN+rVV10 puts Cu's and Ag's filled d levels too high, so such a compound's gap is typically 0.6 to 1.1 eV too narrow, and can close.", "With spin–orbit coupling a gap in r²SCAN+rVV10 is usually too narrow, so it needn't be nearer the real one than the gap without."], "values": {"host_band_gap_eV": 1.71, "stable_charges": [0], "transition_levels": []}, "structure": {"cell": {"a": 6.27, "c": 12.535}, "sites": [["Ag", "4d", 0, 0.5, 0.25], ["Mg", "2a", 0, 0, 0], ["Si", "2b", 0, 0, 0.5], ["Te", "8i", 0.2297, 0.2297, 0.3799]], "relaxed_in": "r²SCAN+rVV10", "starting_structure": "a calculated one, made by putting other elements into a structure from the Materials Project or the Crystallography Open Database and relaxing it with the learned potential PET-OMat"}, "ground_state": {"method": "r²SCAN+rVV10", "program": "our DFT code", "energy_above_hull_meV_per_atom": 30, "magnetic_order": "none"}, "notes_on_the_results": {"notes": ["VASP then ran DD-RSH-CAM on six of the defect's structures and on the perfect cell, with the atoms held. Those are the states that were stable in r²SCAN or might become so, with any other spin that lay lowest in PBEsol but that neither of the two could hold, and the hybrid hasn't tested any other charge. The valence-band top is the perfect cell's highest level, moved by r²SCAN's step from its k-point to the true top, and the gap of 1.7 eV is DD-RSH-CAM's by our DFT code. These values leave out spin–orbit coupling, which narrows the ground state's gap by 0.18 eV. DD-RSH-CAM's share of exact exchange falls from 100% at short range to 12% at long range, which is the inverse of the crystal's electronic permittivity, and is half way between at 0.4 Å.", "The defect is neutral at every Fermi level, with no level found in the gap. No positive state was found to be stable in the gap (though the crossing (+1/0) lies only 0.27 eV inside the valence band). No negative state was found to be stable in the gap (though the crossing (0/−1) lies only 0.17 eV inside the conduction band).", "Counting from the valence-band top, the study from r²SCAN+rVV10's energies, in HSE06's gap of 1.4 eV, has (+1/0) at 0.41 eV. That puts (+1/0) 1.01 eV below HSE06's conduction-band bottom.", "At a charge of 0, with three unpaired electrons and 96% of the atoms' spin on one V, it has 4 Te at 2.73 to 2.80 Å, where Mg had 4 Te at 2.83 Å.", "In DD-RSH-CAM some of the charge is in a band at a charge of +3 and −2, so those are left out."]}, "run_times": {"this_property": ["Our DFT code, r²SCAN DFPT permittivity and Born charges with their ground state (8 atoms, 5×5×5 k-mesh, further k-points of its own for the field's response): 1.8 min on 4 vCPUs (Intel Xeon 6975P-C).", "Our DFT code, RPA@r²SCAN dielectric matrix at one q-point with its ground state (8 atoms, 4 k-points, 1,028 empty bands, 150 eV screening cutoff): 34 s on 16 vCPUs (AMD EPYC).", "Our DFT code, DD-RSH-CAM single point (8 atoms, 75 k-points): 72 s on 16 vCPUs (AMD EPYC).", "Our DFT code, DD-RSH-CAM's screened stand-in single point with band energies (8 atoms, 75 k-points, bands at 2 k-points): 1.8 min on 16 vCPUs (AMD EPYC).", "Our DFT code, r²SCAN single point, 2 runs (8 atoms): 10 s (36 k-points) and 12 s (147 k-points) on 4 vCPUs (AMD EPYC).", "Our DFT code, r²SCAN single point with band energies, 2 runs (8 atoms, 36 k-points): 12 s (bands at 17 k-points) and 16 s (bands at 39 k-points) on 4 vCPUs (AMD EPYC).", "Our DFT code, HSE06 single point with band energies (8 atoms, 75 k-points, bands at 3 k-points): 78 s on 16 vCPUs (AMD EPYC).", "Our DFT code, r²SCAN single point with band energies (8 atoms, 75 k-points, bands at 4 k-points): 12 s on 4 vCPUs (Intel Xeon Platinum 8488C).", "Our DFT code, r²SCAN DFPT Γ-point phonons, permittivity and Born charges with their ground state (8 atoms, 5×5×5 k-mesh, 7×7×7 k-mesh for the density and further k-points of its own for the field's response): 4.6 min on 4 vCPUs (Intel Xeon 6975P-C).", "pydefect, finite-size charge corrections, 48 runs: 2 to 3 s each on 4 vCPUs (AMD EPYC), summing to 1.9 min.", "Its runs, timed or not, include those on the perfect crystal, and the semilocal search for the defect's structures."]}}